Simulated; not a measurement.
{"formula": "HoHg3", "space_group": "P6_3/mmc", "property": "orbital make-up of the electronic states", "method": {"name": "r²SCAN, with Löwdin's projections of the states", "program": "our DFT code", "known_error": "In our tests on 61 crystals, our DFT code and VASP agreed within 0.05 eV on a centre and 1 point on a share nine times in ten, but another choice of orbitals often changes a share by 10 to 60% of itself, and typically moves a centre by 0.1 eV, or by 0.3 for an early metal's d and 0.7 for a metal's p."}, "notes": ["Our DFT code projects the states on free atoms' orbitals, made orthogonal by Löwdin's method, and our own script averages over energy, so counts and shares are approximate.", "A shell's centre is the mean energy of the middle 80% of its filled states, over all its element's atoms, and its marks are the means around their 10% and 90% points. Its count includes its share of the bonds, so a formally empty shell has one too.", "Energies are from the Fermi level, and states are counted down to −17 eV. A shell may have gaps between its marks, so its centre is a mean and needn't be a level. Weight in a distant band can pull a mark far out, and the centre too.", "Densities of states are of both spins, and are converged to about 5%, except beside narrow peaks and in dips. Those at the Fermi level are averaged over about 0.1 eV, so beside a steep edge they take in its tail.", "The d shell of Ho is wide enough to take in part of the neighbours' states, so its weight in the filled states and at the Fermi level can be too high.", "These states are calculated without spin–orbit coupling, which would split Hg 5d.", "The remaining notes are on the crystal's structure and ground state.", "Ho is calculated as trivalent, with its 4f electrons held in the core, so their moment and levels are left out. Its PAW file is pslibrary's, regenerated with an added f projector that was set by agreement with VASP.", "The ground state's values with spin–orbit coupling are our DFT code's without it, plus the changes that VASP finds in r²SCAN, since our DFT code can't add it with our PAW files that hold 4f electrons in the core."], "caution": "Some of these results are doubtful; see the notes after them.", "structure": {"cell": {"a": 6.568, "c": 4.922}, "sites": [["Ho", "2c", "1/3", "2/3", 0.25], ["Hg", "6h", 0.8335, 0.667, 0.25]], "relaxed_in": "r²SCAN", "starting_structure": "a calculated one from the Materials Project"}, "values": {"filled_shells": {"Ho 5d": {"electrons_per_atom": 2.8, "centre_eV": -2.51, "lower_mark_eV": -7.6, "upper_mark_eV": -0.2}, "Hg 5d": {"electrons_per_atom": 9.9, "centre_eV": -7.76, "lower_mark_eV": -8.5, "upper_mark_eV": -6.9}}, "states_at_the_fermi_level_per_eV_per_atom": 0.44, "mean_states_per_eV_per_atom_in_ranges_from_the_fermi_level": {"−1.5 to 0 eV": 0.44, "−0.3 to 0 eV": 0.5, "0 to 0.3 eV": 0.46, "0 to 1.5 eV": 0.46}, "shares_at_the_fermi_level_percent": {"Ho 5d": 57, "Hg 5d": 3, "the rest": 40}, "states_at_the_fermi_level_per_eV_per_atom_of_its_element": {"Ho 5d": 1.0, "Hg 5d": 0.02}}, "ground_state": {"method": "r²SCAN", "program": "our DFT code", "energy_above_hull_meV_per_atom": 0, "magnetic_order_without_4f_moments": "none"}, "notes_on_the_results": {"notes": ["Within 1.5 eV of the Fermi level the density of states, per eV and atom and averaged over about 0.1 eV, is highest (0.59) at +0.35 eV. Within 1.5 eV of the Fermi level it is lowest (0.25) at the lower end of that range.", "The rest of the states lies in shells that aren't named, such as most elements' outer s, or in no orbital, as between the atoms. At the Fermi level it is so large that the named shells are a poor description. Most metals' empty p shells aren't projected on, so their neighbours' counts and shares take in part of that weight."]}, "run_times": {"this_property": ["Our DFT code, r²SCAN single point with density of states (8 atoms, 252 k-points, 2,016-point k-mesh for the density of states): 44 s on 4 vCPUs (AMD EPYC)."]}}